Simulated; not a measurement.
{"material": "amorphous Hf₃₇Si₃₇Zr₂₆ oxynitride with 6% N", "family": "amorphous high-κ oxides", "design": {"base": "Zr", "second": "Si", "second_percent": 37, "third": "Hf", "third_percent": 37, "fourth": null, "fourth_percent": 0, "nitrogen": 6}, "nominal_atomic_percent": {"Hf": 12.58, "N": 3.96, "O": 62.05, "Si": 12.58, "Zr": 8.84}, "method": "One cell of this glass, which learned potentials quenched from the melt and DFT then relaxed. One cell's values scatter about the glass's. Springs kept the hot anions from pairing. So fast a quench leaves more disorder than a real glass has, and the composition may really crystallise or unmix. VASP then calculated the cells in r²SCAN+rVV10 at one k-point, without spin. A cell counts as relaxed if no force is over 0.15 eV/Å. A learned potential proposes how the ions follow a strain or a field, and directions in which it slides are pinned. That can leave one cell's modulus a fifth too high. The moduli are Voigt's averages, an upper bound. Neighbours are counted within 1.32 times the cation's usual distance to its three nearest anions, and their means are over the cations. The mean bond length averages each kind of bond's median. The formation energy is from the elements' crystals and molecules, whose runs had their own cutoff and k-meshes, with no correction. The electrons' responses are plain r²SCAN's. The spectrum is of independent electrons on a finer mesh, with the empty bands raised by HSE06's shift. Tauc's line is fitted where α is 30,000 to 200,000 per cm, and no gap is given where it ends well below the cells' lowest transitions. The index is at 633 nm, from ε∞ in a finite field, with that spectrum's dispersion.", "check_against_measurements": {"summary": "Against measurements on dense films and bulk glasses of oxides and oxynitrides, this method's mean error, and its root-mean-square error in a change, were: density 1% low and 5% (45 cases); Young's modulus 18% low and 21% (29 cases); index 1% high and 3% (34 cases); dielectric constant κ 3% low and 37% (76 cases); Tauc gap 13% low and 23% (31 cases, and 1 with no value). Over amorphous materials of all sorts, they were 1% high and 2% for 50 bond lengths, and 1% high and 13% for 53 coordination numbers. No formation energy or thermal conductivity was compared.", "properties": {"density": {"bar": "met", "least_change_taken_as_resolved": "12%"}, "Young's modulus": {"bar": "missed, with an error in a change of 21% (23% among films), against a bar of 11% and 64% for predicting no change", "least_change_taken_as_resolved": "26%"}, "refractive index": {"bar": "missed, with an error in a change of 4.1% among films, against a bar of 3.5% and 19% for predicting no change", "least_change_taken_as_resolved": "7%"}, "dielectric constant κ": {"bar": "missed, with an error in a change of 37% (45% among films), against a bar of 15% and 90% for predicting no change", "least_change_taken_as_resolved": "57%"}, "Tauc gap": {"bar": "missed, with an error in a change of 23%, against a bar of 9% and 39% for predicting no change", "least_change_taken_as_resolved": "26%"}, "mean bond length": {"bar": "missed, with an error in a change of 2.7% among films, against a bar of 2% and 22% for predicting no change", "least_change_taken_as_resolved": "4%"}, "mean coordination number": {"bar": "missed, with an error in a change of 13% (15% among films), against a bar of 10% and 69% for predicting no change", "least_change_taken_as_resolved": "17%"}}}, "atoms_in_the_cell": {"Hf": 13, "N": 4, "O": 64, "Si": 13, "Zr": 9}, "density_g_per_cm3": 5.822, "youngs_modulus_gpa": 126.859, "mean_coordination": 5.457, "mean_bond_length_angstrom": 1.986, "formation_energy_ev_per_atom": -3.277, "static_dielectric_constant": 13.804, "refractive_index": 1.946, "tauc_gap_ev": 4.455, "bulk_modulus_gpa": 95.523, "shear_modulus_gpa": 49.606, "electronic_dielectric_constant": 3.68, "hse06_gap_between_levels_at_gamma_ev": 4.854, "failures": [], "structure_from_the_learned_potential": {"cubic_cell_side_angstrom": 10.957, "positions_angstrom": {"Hf": [[6.806, 7.172, 3.326], [2.783, 1.105, 5.27], [7.043, 5.0, 1.124], [4.586, 10.518, 10.382], [9.372, 1.924, 1.505], [3.279, 9.524, 7.308], [10.889, 0.421, 7.664], [8.348, 0.006, 6.161], [7.516, 3.21, 4.234], [9.569, 3.34, 9.524], [4.063, 6.07, 3.546], [10.753, 2.748, 4.716], [1.324, 1.775, 10.525]], "N": [[6.411, 10.679, 6.883], [8.562, 7.046, 4.408], [8.964, 10.954, 8.21], [6.153, 2.321, 8.158]], "O": [[8.256, 10.189, 4.194], [9.215, 2.109, 3.532], [4.676, 4.654, 9.635], [7.4, 4.979, 3.251], [4.902, 1.221, 0.459], [0.008, 3.134, 0.277], [0.389, 4.173, 3.064], [0.117, 2.162, 8.807], [5.502, 6.08, 2.111], [2.481, 5.515, 5.422], [7.165, 8.903, 8.891], [3.322, 1.063, 3.298], [3.058, 9.552, 2.518], [7.287, 8.283, 6.349], [2.486, 7.85, 6.773], [8.136, 6.729, 1.564], [9.422, 4.322, 4.79], [2.562, 0.037, 0.243], [2.425, 7.522, 4.092], [7.288, 8.949, 2.241], [10.827, 7.049, 3.15], [0.594, 6.908, 8.676], [5.819, 3.423, 0.979], [0.95, 1.177, 4.049], [6.388, 5.907, 7.916], [7.255, 4.223, 9.955], [4.918, 8.504, 7.595], [0.746, 10.784, 9.512], [3.489, 4.16, 2.962], [8.623, 9.611, 10.715], [2.909, 9.262, 9.383], [7.796, 0.637, 1.934], [1.092, 8.846, 0.442], [9.208, 6.304, 7.253], [6.632, 0.187, 9.873], [3.647, 10.069, 5.117], [5.719, 6.212, 4.836], [4.332, 0.198, 8.416], [3.099, 4.371, 7.625], [10.142, 1.497, 6.148], [8.807, 3.959, 1.54], [4.412, 1.592, 6.224], [8.443, 2.009, 10.625], [10.166, 5.17, 9.666], [7.587, 1.869, 5.862], [1.759, 2.976, 5.71], [8.681, 3.354, 7.783], [5.627, 10.615, 3.299], [5.85, 2.535, 3.55], [2.013, 4.998, 10.013], [0.537, 4.844, 7.043], [1.853, 0.068, 6.812], [6.926, 4.148, 6.009], [0.562, 6.215, 0.657], [5.431, 9.012, 0.261], [6.445, 6.426, 10.534], [2.73, 6.286, 1.926], [0.118, 0.81, 1.221], [4.949, 8.165, 3.587], [0.293, 7.115, 5.875], [0.425, 9.506, 3.187], [10.114, 9.767, 6.073], [2.431, 2.633, 1.177], [2.897, 2.598, 9.536]], "Si": [[4.305, 9.644, 3.623], [1.99, 4.368, 6.492], [6.15, 5.341, 9.356], [10.778, 6.316, 7.315], [1.73, 9.82, 10.34], [0.59, 5.911, 10.014], [7.992, 10.294, 9.384], [5.378, 0.994, 7.394], [6.393, 9.062, 7.418], [7.218, 10.446, 2.899], [3.197, 4.133, 9.214], [1.91, 7.074, 5.528], [7.301, 2.967, 7.092]], "Zr": [[7.456, 6.236, 6.221], [1.717, 4.463, 1.626], [7.244, 8.239, 0.261], [1.552, 0.095, 2.469], [9.923, 8.619, 4.456], [6.413, 2.217, 10.303], [4.413, 2.443, 2.202], [1.413, 7.81, 2.141], [9.515, 5.489, 3.102]]}}, "structure_relaxed_by_dft": {"cubic_cell_side_angstrom": 10.936, "positions_angstrom": {"Hf": [[6.789, 7.166, 3.308], [2.766, 1.106, 5.267], [7.019, 4.987, 1.122], [4.566, 10.473, 10.356], [9.362, 1.932, 1.495], [3.291, 9.497, 7.28], [10.875, 0.414, 7.633], [8.329, 0.01, 6.144], [7.492, 3.2, 4.221], [9.552, 3.334, 9.499], [4.053, 6.056, 3.55], [10.727, 2.758, 4.712], [1.315, 1.762, 10.493]], "N": [[6.395, 10.655, 6.875], [8.547, 7.027, 4.384], [8.949, 0.003, 8.186], [6.139, 2.321, 8.15]], "O": [[8.244, 10.178, 4.175], [9.194, 2.114, 3.518], [4.665, 4.662, 9.637], [7.384, 4.966, 3.239], [4.888, 1.192, 0.464], [10.935, 3.124, 0.267], [0.389, 4.157, 3.061], [0.12, 2.162, 8.776], [5.491, 6.056, 2.111], [2.475, 5.506, 5.394], [7.181, 8.872, 8.874], [3.326, 1.031, 3.306], [3.046, 9.532, 2.506], [7.288, 8.271, 6.322], [2.497, 7.804, 6.789], [8.132, 6.708, 1.561], [9.393, 4.317, 4.788], [2.546, 0.027, 0.237], [2.413, 7.539, 4.095], [7.284, 8.936, 2.225], [10.812, 7.043, 3.16], [0.588, 6.93, 8.688], [5.812, 3.398, 0.986], [0.952, 1.203, 4.029], [6.377, 5.9, 7.894], [7.239, 4.206, 9.936], [4.92, 8.472, 7.602], [0.745, 10.761, 9.474], [3.477, 4.144, 2.949], [8.626, 9.611, 10.708], [2.911, 9.232, 9.362], [7.753, 0.662, 1.921], [1.075, 8.815, 0.428], [9.192, 6.315, 7.257], [6.612, 0.17, 9.846], [3.643, 10.038, 5.121], [5.713, 6.198, 4.822], [4.316, 0.194, 8.398], [3.109, 4.382, 7.613], [10.103, 1.496, 6.128], [8.795, 3.958, 1.526], [4.399, 1.6, 6.209], [8.435, 1.993, 10.597], [10.144, 5.173, 9.654], [7.559, 1.866, 5.853], [1.753, 2.971, 5.721], [8.663, 3.37, 7.758], [5.616, 10.59, 3.299], [5.825, 2.516, 3.554], [2.007, 5.0, 10.006], [0.548, 4.861, 7.046], [1.854, 0.056, 6.791], [6.9, 4.143, 5.988], [0.553, 6.195, 0.686], [5.434, 8.984, 0.264], [6.441, 6.412, 10.517], [2.735, 6.284, 1.935], [0.108, 0.806, 1.198], [4.93, 8.142, 3.574], [0.29, 7.127, 5.877], [0.424, 9.507, 3.178], [10.113, 9.765, 6.069], [2.405, 2.589, 1.195], [2.889, 2.602, 9.526]], "Si": [[4.287, 9.626, 3.619], [1.995, 4.371, 6.484], [6.14, 5.336, 9.335], [10.762, 6.331, 7.322], [1.719, 9.788, 10.307], [0.585, 5.915, 10.015], [7.993, 10.278, 9.366], [5.363, 0.995, 7.379], [6.392, 9.034, 7.406], [7.203, 10.434, 2.884], [3.192, 4.138, 9.203], [1.908, 7.07, 5.524], [7.278, 2.971, 7.079]], "Zr": [[7.461, 6.215, 6.192], [1.725, 4.446, 1.631], [7.255, 8.221, 0.249], [1.55, 0.111, 2.449], [9.919, 8.61, 4.451], [6.403, 2.193, 10.293], [4.403, 2.413, 2.192], [1.414, 7.801, 2.138], [9.499, 5.485, 3.078]]}}, "run_times": ["melt and quench on the learned potential PET-MAD-S 1.6 (with VASP's single points, to correct its pressure), 6 runs (97 to 103 atoms): 3,352 to 5,430 s each on 4 vCPUs (Intel Xeon).", "r²SCAN+rVV10 relaxation in VASP, 6 runs (97 to 103 atoms): 349 to 503 s each on 16 vCPUs (AMD EPYC, Intel Xeon).", "r²SCAN response to a field in VASP, 4 runs (97 to 103 atoms): 1,400 to 2,302 s each on 16 vCPUs (AMD EPYC).", "r²SCAN+rVV10 force constants in VASP, 4 runs (97 to 103 atoms): 535 to 750 s each on 16 vCPUs (AMD EPYC).", "r²SCAN+rVV10 elastic constants in VASP, 6 runs (97 to 103 atoms): 864 to 1,276 s each on 16 vCPUs (AMD EPYC).", "HSE06 levels in VASP, 4 runs (97 to 103 atoms): 212 to 409 s each on 16 vCPUs (AMD EPYC).", "r²SCAN optical spectrum in VASP, 4 runs (97 to 103 atoms): 563 to 896 s each on 16 vCPUs (AMD EPYC, Intel Xeon)."]}